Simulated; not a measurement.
{"formula": "BaPdP2O7", "space_group": "Pnma", "property": "band gap", "method": {"name": "HSE06, without phonons or spin–orbit coupling, but for the values that name the coupling", "program": "dft", "known_error": "We have no test on such crystals, and in our tests on nine compounds of Pd, Pt or Ir without moments, none an oxide, fluoride or chloride, HSE06 missed the measured gap by 0.3 eV on average, either way."}, "notes": ["If this gap lies between the filled and the empty d levels of Pd, excitations within that shell can absorb light far below it.", "Coordinates of k are in the reciprocal axes of the conventional cell."], "values": {"band_gap_eV": 2.73, "gap_type": "direct", "valence_top_at": "zone-boundary point k = (0.5, 0, 0.5)", "conduction_bottom_at": "zone-boundary point k = (0.5, 0, 0.5)", "least_direct_gap_eV": 2.73, "band_gap_with_spin_orbit_eV": 2.73}, "structure": {"cell": {"a": 13.947, "b": 6.101, "c": 7.549}, "sites": [["Ba", "4c", 0.2389, 0.25, 0.2503], ["Pd", "4a", 0, 0, 0], ["P", "4c", 0.1196, 0.25, 0.7245], ["P", "4c", 0.416, 0.25, 0.817], ["O", "4c", 0.024, 0.25, 0.6046], ["O", "4c", 0.2047, 0.25, 0.6049], ["O", "4c", 0.3452, 0.25, 0.9639], ["O", "8d", 0.0913, 0.5398, 0.2043], ["O", "8d", 0.1161, 0.0419, 0.841]], "relaxed_in": "r²SCAN", "starting_structure": "a calculated one from the Materials Project"}, "ground_state": {"method": "r²SCAN", "program": "dft", "energy_above_hull_meV_per_atom": 0, "band_gap_eV": 1.11, "magnetic_order": "none"}, "notes_on_the_results": {"notes": ["The valence bands are as high at Γ, to within 0.01 eV.", "Spin–orbit coupling doesn't change the gap in r²SCAN on this structure, and so is taken not to change HSE06's."]}, "run_times": {"this_property": ["HSE06 single point with band energies (44 atoms, 30 k-points, bands at 6 k-points): 1.8 min on 32 vCPUs (AMD EPYC).", "r²SCAN+SOC single point with band energies (44 atoms, 18 k-points, with a search for the band edges over many further k-points): 49 s on 16 vCPUs (AMD EPYC).", "Together these used 69 vCPU-minutes.", "Of these, the runs added for a study of the band edges with spin–orbit coupling (methods run: r²SCAN+SOC) used 13 vCPU-minutes.", "A calculation may also rest on runs that weren't added for it."]}}